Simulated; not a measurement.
{"formula": "CaSnO3", "space_group": "Pnma", "property": "barrier to an ion's migration", "of": {"ion": "O", "charge": -2, "mechanism": "vacancy", "path": "the easiest that leads in all three directions"}, "method": {"name": "r²SCAN in a supercell, on paths from nudged elastic bands in the learned potential PET-MAD", "program": "The DFT code, with UPET 0.3.1 and ASE 3.30 for the paths", "known_error": "For doubly charged ions in crystals without moments we have compared only four barriers with measurements, which plain r²SCAN missed by 0.1 to 0.3 eV, three of them too low."}, "notes": ["The barrier is the least energy, above the lowest form of one isolated vacancy, at which the hops that were found join into one network in three directions. The energy to make the vacancy, its binding to other defects, and zero-point motion are left out.", "The supercell has 80 atoms and repeats every 11.0 Å, with the crystal's lattice held. The vacancy is made by removing O²⁻, against a uniform background charge, so no polaron goes with it.", "The potential's own values and the size corrections come from structures that the learned potential PET-MAD relaxed and DFT didn't. The potential was trained on r²SCAN, and has no notion of charge.", "Each energy has its own size correction, for the strain between the defect and its periodic copies, which the potential finds in a cell of 320 atoms. By a sum over point charges, the charge's interaction with its copies makes the barrier too high by about 0.5 eV divided by the static permittivity, which wasn't calculated.", "An element's sites are numbered in the order in which the structure lists them.", "Fixed settings of the search for hops, unless a run says otherwise: BFGS relaxes the defect's forms to 0.015 eV/Å or for 150 steps, whichever comes first. A band starts with 5 to 9 images between its ends, and has springs of 1 eV/Å² and the improved tangent. FIRE moves it to 0.3 eV/Å or for 25 steps, and then, with its top image climbing and looser limits for the others, to 0.04 eV/Å or for 80 steps. A band that passes a resting place is split there. A top image that hasn't settled is then moved on its own, by BFGS. A hop is given up if its ends relax to other places, if over 0.12 eV/Å is left on its top image, or if an atom jumps over 2.2 Å between images. In a larger cell BFGS relaxes each form and saddle to 0.01 eV/Å or for 110 steps, with a saddle kept from moving along its band. Any band still running 120 minutes into the search is stopped, and so is any relaxation at 180 minutes.", "Fixed settings of DFT's correction of a hop: it takes up to 10 quasi-Newton steps, which start from the potential's force constants and move no atom over 0.2 Å. They end once the next is predicted to change the energy by under 0.02 eV, or 0.06 after the last that is allowed, and that change is added. A saddle whose first forces reach 0.15 eV/Å (rms) is also tested by a step off it.", "The values leave out spin–orbit coupling.", "The remaining notes are on the crystal's structure and ground state.", "The gap in r²SCAN is typically 20 to 30% too narrow, by our tests."], "caution": "Some of these results are doubtful; see the notes after them.", "values": {"barrier_in_all_three_directions_eV": 0.75, "hops_calculated_in_DFT": [{"between": "O2 and O1", "length_Å": 2.87, "saddle_above_the_lowest_form_eV": 0.63}, {"between": "O2 and O1", "length_Å": 2.87, "saddle_above_the_lowest_form_eV": 0.71}, {"between": "O2 and O2", "length_Å": 2.94, "saddle_above_the_lowest_form_eV": 0.72}, {"between": "O2 and O2", "length_Å": 2.9, "direction": "in the ac plane", "saddle_above_the_lowest_form_eV": 0.75}, {"between": "O2 and O1", "length_Å": 2.97, "saddle_above_the_lowest_form_eV": 0.86}], "energy_above_the_lowest_form_eV": {"O2": 0.0, "O1": 0.04}, "neighbours_of_the_moving_ion": {"at_the_limiting_saddle": "1 Sn at 1.94 Å and 2 Ca at 2.20 to 2.39 Å", "nearest_other_atom_there": "O at 2.68 Å", "nearest_Sn_there_had_they_not_moved": "1.76 Å", "nearest_Sn_when_it_is_on_its_lattice_site": "2 at 2.06 Å"}, "size_correction_in_the_barrier_eV": -0.02, "by_the_learned_potential_alone": {"barrier_in_all_three_directions_eV": 0.87, "energies_along_the_limiting_hop_without_size_correction_eV": [0.01, 0.22, 0.71, 0.9, 0.59, 0.22, 0.01], "limiting_hop_bows_by_Å": 0.4}}, "structure": {"cell": {"a": 5.684, "b": 7.894, "c": 5.513}, "sites": [["Ca", "4c", 0.0533, 0.25, 0.4859], ["Sn", "4a", 0, 0, 0], ["O", "4c", 0.4615, 0.25, 0.6034], ["O", "8d", 0.2012, 0.5542, 0.6978]], "relaxed_in": "r²SCAN", "starting_structure": "a measured one from the Crystallography Open Database"}, "ground_state": {"method": "r²SCAN", "program": "dft", "energy_above_hull_meV_per_atom": 0, "magnetic_order": "none"}, "notes_on_the_results": {"notes": ["As the potential relaxes it, without DFT, the vacancy is lowest at O2. It is as low at O1.", "On the potential's vacancy and saddle, r²SCAN found forces of 0.09 eV/Å (rms). Relaxing them in r²SCAN moved atoms by up to 0.06 Å. That took 1 step for the vacancy and 1 step for the saddle.", "The easiest path, which crosses the crystal in the bc plane, takes 0.71 eV, by a calculation that rests partly on structures which only the potential relaxed.", "In the supercell the potential has 0.85 eV for the saddle that limits its own easiest path, and on the same structures, with no atom moved, a second potential, PET-OMat, has 0.85 eV.", "The search follows a limited number of forms and hops, and can miss a lower path. Of 13 candidate hops, 9 were followed to a saddle."]}, "run_times": {"this_property": ["The learned potential PET-MAD, relaxations and nudged elastic bands for a vacancy's hops (79 atoms, at least 9 paths, minima and saddles relaxed again with 319 atoms): 9.7 min on 16 vCPUs (AMD EPYC).", "The learned potential PET-MAD, finite-difference Hessian to precondition DFT's steps, 7 runs (79 atoms): 66 to 81 s each on 4 vCPUs (AMD EPYC), summing to 8.8 min.", "r²SCAN single point, 14 runs (79 atoms, 1 k-point, charged cell): 20 to 35 s each on 4 vCPUs (AMD EPYC), summing to 5.5 min.", "Together these used 3.5 vCPU-hours."]}}